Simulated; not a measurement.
{"material": "amorphous Si₃₉Y₃₆Al₂₅ oxynitride with 20% N", "nominal_atomic_percent": {"Al": 9.84, "N": 12.13, "O": 48.52, "Si": 15.35, "Y": 14.17}, "how_its_cells_were_made": "The learned potential PET-MAD-S 1.6 cooled 6 melts of about 100 atoms (starting temperature 3900 to 4400 K) at 85 to 96 K/ps, with its pressure corrected to DFT's, to 45% of their starting temperature, and then to 300 K in a few ps. VASP, in r²SCAN+rVV10 without spin, then relaxed each glass's atoms and volume at 0 K. Springs kept the hot anions from pairing. So fast a quench leaves more disorder than a real glass has, and the composition may really crystallise or unmix.", "cell": "Number 6 of 6. One cell's values scatter about the glass's.", "atoms_in_the_cell": {"Al": 10, "N": 12, "O": 48, "Si": 15, "Y": 14}, "structure": {"method": "A learned potential's quench, last relaxed in r²SCAN+rVV10 by our DFT code.", "cubic_cell_side_angstrom": 10.808, "positions_angstrom": {"Al": [[0.16, 9.37, 8.65], [7.94, 8.52, 9.02], [8.87, 5.91, 3.22], [0.42, 10.21, 0.96], [1.38, 8.38, 6.25], [3.72, 6.72, 6.32], [6.52, 7.15, 0.3], [4.77, 7.83, 8.8], [2.13, 9.98, 3.69], [0.79, 5.28, 5.85]], "N": [[4.91, 10.69, 5.38], [10.01, 4.05, 5.85], [2.59, 5.53, 5.46], [8.21, 7.88, 10.69], [3.19, 8.45, 5.98], [9.55, 2.27, 3.44], [4.79, 9.47, 7.98], [10.0, 0.11, 8.59], [7.03, 1.67, 4.64], [4.89, 2.72, 5.97], [0.05, 6.97, 6.15], [4.61, 3.65, 10.19]], "O": [[6.85, 4.8, 7.93], [1.0, 8.84, 4.36], [7.09, 2.62, 9.72], [5.01, 7.96, 10.52], [10.32, 4.91, 3.45], [1.07, 4.36, 7.48], [9.4, 6.15, 1.52], [6.59, 7.39, 8.44], [10.14, 8.84, 1.35], [2.91, 2.52, 8.59], [8.87, 10.54, 3.5], [9.27, 0.57, 5.78], [9.39, 8.31, 8.05], [4.49, 6.33, 3.74], [4.23, 5.65, 1.04], [3.61, 3.86, 3.43], [9.62, 3.03, 8.56], [9.2, 3.17, 0.68], [1.23, 3.16, 4.43], [1.12, 9.89, 10.17], [6.62, 5.43, 10.81], [7.26, 10.1, 9.06], [0.28, 6.84, 10.67], [6.33, 0.95, 7.35], [10.12, 0.79, 1.01], [7.31, 0.38, 0.8], [6.32, 9.55, 3.53], [5.01, 0.73, 9.56], [2.37, 0.73, 4.45], [3.69, 6.59, 8.15], [1.36, 8.18, 8.15], [4.75, 0.91, 2.7], [1.9, 4.41, 10.37], [0.34, 9.88, 6.59], [2.17, 6.08, 2.69], [0.71, 2.93, 1.78], [8.62, 7.62, 3.67], [3.75, 9.34, 3.23], [5.55, 6.48, 6.19], [5.89, 3.58, 1.72], [1.64, 10.58, 2.11], [2.88, 1.88, 0.29], [0.45, 1.86, 6.91], [6.25, 7.59, 1.96], [2.87, 0.22, 7.15], [7.34, 5.29, 3.77], [8.12, 6.72, 6.48], [9.74, 5.79, 8.48]], "Si": [[3.13, 5.38, 3.85], [6.75, 6.23, 7.25], [9.73, 7.45, 0.57], [9.6, 6.83, 7.26], [10.36, 0.47, 7.02], [3.89, 9.86, 6.54], [10.55, 3.35, 7.3], [10.04, 2.27, 1.75], [5.81, 1.31, 5.77], [5.87, 10.66, 8.49], [5.31, 4.6, 0.57], [10.44, 3.48, 4.32], [8.58, 1.12, 4.32], [4.96, 10.4, 3.68], [2.99, 3.22, 10.1]], "Y": [[8.37, 4.42, 9.76], [5.88, 3.62, 3.94], [8.7, 1.2, 10.0], [9.79, 9.04, 4.81], [2.51, 1.98, 2.67], [7.81, 9.47, 1.91], [0.71, 5.1, 1.44], [5.5, 3.03, 8.23], [6.42, 7.29, 4.16], [2.79, 0.37, 9.32], [5.62, 1.66, 0.68], [1.45, 6.09, 8.88], [3.94, 7.52, 1.85], [2.62, 2.25, 6.08]]}}, "density": {"method": "The volume that VASP's r²SCAN+rVV10 gave after the learned potential's quench.", "known_error": "It was 4% from the measured density (root mean square) in 45 oxide glasses and dense films.", "g_per_cm3": 3.78}, "thermal_conductivity": {"method": "Calculated by the harmonic theory of Allen and Feldman, in r²SCAN+rVV10 without spin, by our plane-wave PAW DFT code. That relaxed the cell's atoms again at its volume, to 0.003 eV/Å, and found its force constants by perturbation theory, at 500 eV and Γ. They were interpolated to 4×4×4 wavevectors, with the long-ranged forces of the Born charges. A mode's diffusivity sums its couplings to the others by the heat flux, and we gave that sum's delta function a Gaussian's standard deviation of 1.4 meV, which is four spacings of the lower half of the modes. The modes have Bose–Einstein statistics, and the structure is frozen at every temperature. Anharmonicity, the long free paths of sound waves, any electrons' heat and a film's interfaces are left out.", "known_error": "It usually reads low, and it failed its check on films. For about 55 bulk oxide glasses at room temperature, it gave a median 0.8 of the measured value, and 0.65 to 1.1 for eight in ten. About a quarter of those were measured as diffusivities, which we multiplied by our own heat capacities. For 19 oxide and nitride films the median was 0.8 too, but that range was 0.5 to 1.6, and it predicted the changes between one laboratory's films no better than assuming none. In–Zn and In–Ga–Zn oxides read 0.45 to 0.75, and no oxide of Hf or Zr could be checked. Other temperatures are nearly unchecked, and the cold values can be much lower still, as Si₃N₄'s was at 100 K.", "at_300_k_w_per_m_k": 0.88, "along_x_y_and_z_at_300_k_w_per_m_k": [0.858, 0.864, 0.917], "by_temperature_w_per_m_k": {"100 K": 0.421, "150 K": 0.599, "200 K": 0.725, "250 K": 0.815, "300 K": 0.88, "400 K": 0.964, "500 K": 1.01, "600 K": 1.05}}, "dielectric_response": {"method": "Perturbation theory in r²SCAN+rVV10 by our DFT code, on a shifted 2×2×2 mesh, with the ions' part from the harmonic modes at Γ. One soft mode can dominate that part in a cell.", "known_error": "These weren't themselves checked against measurements. In 356 oxide cells both constants were a median 2% above those of a method in VASP, whose static constant erred by about 25% against measured oxides. That one was 1.6 to 1.8 times too high for five of nine films with much La or Zr, and only 0.4 to 0.6 of the four highest measured constants, those of Nb₂O₅, SrTa₂O₆, LaLuO₃ and a bismuth borate.", "electronic_dielectric_constant": 3.33, "static_dielectric_constant": 10.4, "mean_born_charges_e": {"Al": 2.74, "N": -2.31, "O": -2.06, "Si": 3.16, "Y": 3.7}}, "run_times": ["r²SCAN+rVV10 relaxation, perturbation theory with a field and Allen–Feldman sums in our DFT code (99 atoms): 409 s on 16 vCPUs (AMD EPYC)."]}